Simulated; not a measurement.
{"formula": "Sc2CoRu", "space_group": "Fm-3m", "property": "magnetic ground state among collinear orders", "method": {"name": "r²SCAN", "program": "dft", "known_error": "On metals of V to Ni other than oxides and halides in our tests, it told rightly whether a magnet has a net moment or is an antiferromagnet in 82 of 96, made strong magnets' net moments 14% too large on average, and gave moments to 13 of 22 that have no magnetic order. Its competing phases and elements may have used any of our builds. Put on one zero, their energies agreed within 0.13 meV per atom in nine of ten, but about one magnetic run in fifty ended in another state."}, "notes": ["The moments are spins alone, and a site's is that within a sphere whose radius is about 0.4 of its atom's shortest bond.", "r²SCAN puts the magnetic metals Cr, Fe and Co too low in energy beside many of their compounds, so one that has been made can seem unstable, most of all where that element is among its competing phases.", "Plain r²SCAN's moments in the antiferromagnetic metals that we tested were about right where the measured ones are large, but 1 to 2 μB too high where those are about 2 μB or less. Plain r²SCAN also gives moments, small or large, to many metals that have no magnetic order."], "caution": "Some of these results are doubtful; see the notes after them.", "values": {"magnetic_order": "antiferromagnetic", "kind_of_order_is_decided_in_this_method": true, "net_moment_μB_per_formula_unit": 0.0, "site_moments_μB": {"Sc": [0.06, -0.06], "Co": [1.24, -1.24]}, "list_of_orders": [{"order": "the ground state's order (spins opposed in half of the Co–Co pairs at 4.46 Å and all at 6.31 Å)", "energy_meV_per_magnetic_atom": -56}, {"order": "spins opposed in 2/3 of the Co–Co pairs at 4.46 Å and 1/3 at 6.31 Å (0.9 μB on Co)", "energy_meV_per_magnetic_atom": -13.1}, {"order": "parallel spins (0.7 μB on Co)", "energy_meV_per_magnetic_atom": 0}, {"order": "spins opposed in 2/3 of the Co–Co pairs at 4.46 Å and none at 6.31 Å (0.8 μB on Co)", "energy_meV_per_magnetic_atom": 0.1}]}, "structure": {"cell": {"a": 6.348}, "sites": [["Sc", "8c", 0.25, 0.25, 0.25], ["Co", "4a", 0, 0, 0], ["Ru", "4b", 0.5, 0.5, 0.5]], "relaxed_in": "r²SCAN", "starting_structure": "a calculated one from the Open Quantum Materials Database"}, "ground_state": {"method": "r²SCAN", "program": "dft", "energy_above_hull_meV_per_atom": 24}, "notes_on_the_results": {"notes": ["By their coarse meshes of k-points, the list's energies can be several meV off.", "Spins are opposed in half of the Co–Co pairs at 4.49 Å and in all at 6.35 Å. The spins form alternating (111) layers, 3.7 Å apart.", "This is the lowest state found from six collinear starts. The list's distances and energies, per Co, are from rougher runs with fewer k-points, on the structure relaxed from parallel spins. With the two compared states relaxed and with the full k-points, this state lies 66 meV per Co below parallel spins. The list leaves out the state without moments, which lies at +11.4."]}}